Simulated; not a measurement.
{"formula": "ErPtAl", "space_group": "Pnma", "property": "orbital make-up of the electronic states", "method": {"name": "r²SCAN, with Löwdin's projections of the states", "program": "our DFT code", "known_error": "In our tests on 61 crystals, our DFT code and VASP agreed within 0.05 eV on a centre and 1 point on a share nine times in ten, but another choice of orbitals often changes a share by 10 to 60% of itself, and typically moves a centre by 0.1 eV, or by 0.3 for an early metal's d and 0.7 for a metal's p."}, "notes": ["Our DFT code projects the states on free atoms' orbitals, made orthogonal by Löwdin's method, and our own script averages over energy, so counts and shares are approximate.", "A shell's centre is the mean energy of the middle 80% of its filled states, over all its element's atoms, and its marks are the means around their 10% and 90% points. Its count includes its share of the bonds, so a formally empty shell has one too.", "Energies are from the Fermi level, and states are counted down to −12 eV, or −17 for Er 5d and Al 3p. A shell may have gaps between its marks, so its centre is a mean and needn't be a level. Weight in a distant band can pull a mark far out, and the centre too.", "Densities of states are of both spins, and are converged to about 5%, except beside narrow peaks and in dips. Those at the Fermi level are averaged over about 0.1 eV, so beside a steep edge they take in its tail.", "The rest of the states lies in shells that aren't named, such as most elements' outer s, or in no orbital, as between the atoms. Most metals' empty p shells aren't projected on, so their neighbours' counts and shares take in part of that weight.", "The d shell of Er is wide enough to take in part of the neighbours' states, so its weight in the filled states and at the Fermi level can be too high.", "These states are calculated without spin–orbit coupling, which would split Pt 5d.", "The remaining notes are on the crystal's structure and ground state.", "Er is calculated as trivalent, with its 4f electrons held in the core, so their moment and levels are left out. Its PAW file is pslibrary's, regenerated with an added f projector that was set by agreement with VASP.", "The ground state's values with spin–orbit coupling are our DFT code's without it, plus the changes that VASP finds in r²SCAN, since our DFT code can't add it with our PAW files that hold 4f electrons in the core."], "caution": "The crystal's structure or ground state is in some doubt; see the notes after the results.", "values": {"filled_shells": {"Er 5d": {"electrons_per_atom": 2.1, "centre_eV": -2.99, "lower_mark_eV": -6.2, "upper_mark_eV": -0.5}, "Pt 5d": {"electrons_per_atom": 9.0, "centre_eV": -4.11, "lower_mark_eV": -5.2, "upper_mark_eV": -2.9}, "Al 3p": {"electrons_per_atom": 2.3, "centre_eV": -3.28, "lower_mark_eV": -6.5, "upper_mark_eV": -0.6}}, "states_at_the_fermi_level_per_eV_per_atom": 0.41, "mean_states_per_eV_per_atom_in_ranges_from_the_fermi_level": {"−1.5 to 0 eV": 0.46, "−0.3 to 0 eV": 0.35, "0 to 0.3 eV": 0.5, "0 to 1.5 eV": 0.44}, "shares_at_the_fermi_level_percent": {"Er 5d": 41, "Al 3p": 31, "Pt 5d": 12, "the rest": 16}, "states_at_the_fermi_level_per_eV_per_atom_of_its_element": {"Er 5d": 0.5, "Pt 5d": 0.14, "Al 3p": 0.38}}, "structure": {"cell": {"a": 6.803, "b": 4.381, "c": 7.688}, "sites": [["Er", "4c", 0.0292, 0.25, 0.1808], ["Pt", "4c", 0.27, 0.25, 0.8821], ["Al", "4c", 0.1435, 0.25, 0.5629]], "relaxed_in": "r²SCAN", "starting_structure": "a calculated one from the Materials Project"}, "ground_state": {"method": "r²SCAN", "program": "our DFT code", "energy_above_hull_meV_per_atom": 0, "magnetic_order_without_4f_moments": "none"}, "notes_on_the_results": {"notes": ["Within 1.5 eV of the Fermi level the density of states, per eV and atom and averaged over about 0.1 eV, is highest (0.69) at −1.00 eV. It stays above half of that from −1.48 to −0.43 eV. Within 1.5 eV of the Fermi level it is lowest (0.25) at +1.40 eV.", "The remaining notes are on the crystal's structure and ground state.", "Learned potentials relaxed some other structures of this formula and put them higher, and DFT didn't calculate them, so one may still be lower."]}, "run_times": {"this_property": ["Our DFT code, r²SCAN single point with density of states (12 atoms, 200 k-points, 1,350-point k-mesh for the density of states): 29 s on 16 vCPUs (AMD EPYC)."]}}